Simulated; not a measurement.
{"formula": "Sr4ScMoO8", "space_group": "P2/m", "property": "orbital make-up of the electronic states", "method": {"name": "r²SCAN+U (U = 2.7 eV on Mo), with Löwdin's projections of the states", "program": "our DFT code", "known_error": "In our tests on eleven compounds of Cr to Ni, VASP's U, which acts on other orbitals than our DFT code's, gave the d states 1 to 9 points more of the valence edge, in one made the lowest empty state another band's, and moved the d states' centre up by up to 0.4 eV and the anion's p down by up to 0.6 in the five where those were compared, while another choice of orbitals often changes a share by 10 to 60% of itself."}, "notes": ["Our DFT code projects the states on free atoms' orbitals, made orthogonal by Löwdin's method, and our own script averages over energy, so counts and shares are approximate.", "A shell's centre is the mean energy of the middle 80% of its filled states, over all its element's atoms, and its marks are the means around their 10% and 90% points. Its count includes its share of the bonds, so a formally empty shell has one too.", "What a shell has below the lowest energy that is counted, as in the 2s bands of N, O and F, is left out, so its count can be short.", "Energies are from the valence-band top, and states are counted down to −12 eV. A shell may have gaps between its marks, so its centre is a mean and needn't be a level. Weight in a distant band can pull a mark far out, and the centre too.", "The U lowers the filled states of the shell that it acts on and raises the empty ones, so these figures depend on its size.", "The shares of the highest filled and the lowest empty state are means over any states that are degenerate with them. Those within 0.3 eV can differ, since a flatter band nearby can outweigh that state.", "The rest of the states lies in shells that aren't named, such as most elements' outer s, or in no orbital, as between the atoms. Most metals' empty p shells aren't projected on, so their neighbours' counts and shares take in part of that weight.", "The empty d shell of Sr is projected on for the shares, and not for the counts.", "The d shells of Sr and Sc are wide enough to take in part of the neighbours' states, so their weight in the filled states can be too high.", "The remaining notes are on the crystal's structure and ground state.", "The gap in r²SCAN+U may be too narrow, but a U on Mo or W can also open a gap in a crystal that is really a metal.", "r²SCAN+U can choose the wrong magnetic order, or give one to a crystal that really has none.", "A U can give moments to a compound with one d electron that really has none, as it does the metal SrVO₃, and VO₂, whose ions really pair.", "With a U, an order of the d orbitals can distort a crystal far more than it really does."], "caution": "The crystal's structure or ground state is in some doubt; see the notes after the results.", "values": {"filled_shells": {"Sc 3d": {"electrons_per_atom": 1.3, "centre_eV": -3.79, "lower_mark_eV": -6.0, "upper_mark_eV": -2.4}, "Mo 4d": {"electrons_per_atom": 3.5, "centre_eV": -5.13, "lower_mark_eV": -6.3, "upper_mark_eV": -0.8}, "O 2p": {"electrons_per_atom": 5.1, "centre_eV": -3.18, "lower_mark_eV": -5.5, "upper_mark_eV": -1.7}}, "shares_within_0.3_eV_of_the_valence_band_top_percent": {"Mo 4d": 45, "O 2p": 45, "Sr 4d": 6, "Sc 3d": 1, "the rest": 3}, "shares_within_0.3_eV_of_the_conduction_band_bottom_percent": {"Mo 4d": 61, "O 2p": 17, "Sc 3d": 14, "Sr 4d": 5, "the rest": 3}, "shares_of_the_highest_filled_state_percent": {"Mo 4d": 46, "O 2p": 46, "Sr 4d": 6, "Sc 3d": 1, "the rest": 2}, "shares_of_the_lowest_empty_state_percent": {"Mo 4d": 61, "Sc 3d": 16, "O 2p": 15, "Sr 4d": 5, "the rest": 3}}, "structure": {"cell": {"a": 5.594, "b": 5.672, "c": 6.946, "beta": 113.46}, "sites": [["Sr", "2m", 0.3542, 0, 0.7046], ["Sr", "2n", 0.1491, 0.5, 0.2939], ["Sc", "1a", 0, 0, 0], ["Mo", "1e", 0.5, 0.5, 0], ["O", "2m", 0.1695, 0, 0.3297], ["O", "2n", 0.3419, 0.5, 0.6805], ["O", "4o", 0.2574, 0.2566, 0.9963]], "relaxed_in": "r²SCAN+U (U = 2.7 eV on Mo)", "starting_structure": "a guess, made by putting other elements into another crystal's structure, and relaxing or resizing it with learned potentials"}, "ground_state": {"method": "r²SCAN+U", "program": "our DFT code", "energy_above_hull_meV_per_atom": 7, "magnetic_order": "antiferromagnetic", "kind_of_order_is_decided_in_this_method": false}, "notes_on_the_results": {"notes": ["The remaining notes are on the crystal's structure and ground state.", "The crystal's structure is within 0.1 Å of space group Cmmm.", "The crystal's relaxation began in space group Cmmm with 14 atoms in the primitive cell, and didn't keep that symmetry.", "The magnetic order is undecided, since the lowest states are too close to rank with confidence.", "The gap depends on the order: in r²SCAN+U and on the same k-points, another state, with a net moment of 1.0 μB per formula unit, has a gap that is 0.11 eV narrower.", "The electrons with a U may settle in several states, and this is the lowest that a search found in this cell."]}, "run_times": {"this_property": ["Our DFT code, r²SCAN+U single point with density of states, 2 runs (28 atoms, 90 k-points, 500-point k-mesh for the density of states, spin-polarised): 3.4 to 5.3 min each on 16 vCPUs (AMD EPYC).", "Of these, the runs added for the analysis of the shells (methods run: r²SCAN+U) used 86 vCPU-minutes.", "Of these, the runs added for the analysis of the band edges (methods run: r²SCAN+U) used 54 vCPU-minutes.", "A calculation may also rest on runs that weren't added for it."]}}